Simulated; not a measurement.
{"formula": "SrNb2V2O11", "space_group": "Cm", "property": "elastic stiffness", "method": {"name": "r²SCAN, from the stresses under small strains with the atoms relaxed, at 0 K", "program": "dft", "known_error": "In our tests of r²SCAN on semiconductors and insulators without moments, the bulk modulus was typically 6% from the measured one (167 crystals), and the shear modulus 4%, mostly too high (57)."}, "notes": ["The remaining notes are on the crystal's structure and ground state.", "In our tests on thirteen oxides of pentavalent V, the gap in r²SCAN was from 13% narrower than the measured one to 30% wider, and more often wider."], "caution": "Some of these results are doubtful; see the notes after them.", "values": {"bulk_modulus_GPa": null, "shear_modulus_GPa": null, "young_modulus_GPa": null, "poisson_ratio": null, "elastically_stable": null, "elastic_constants_GPa": null, "density_g_per_cm3": 3.86}, "structure": {"cell": {"a": 9.524, "b": 5.552, "c": 9.503, "beta": 109.21}, "sites": [["Sr", "2a", 0, 0, 0], ["Nb", "2a", 0.0863, 0, 0.3896], ["Nb", "2a", 0.827, 0, 0.6116], ["V", "2a", 0.366, 0, 0.1851], ["V", "2a", 0.5735, 0, 0.8156], ["O", "2a", 0.2328, 0, 0.2717], ["O", "2a", 0.2718, 0, 1.0065], ["O", "2a", 0.5984, 0, -0.0058], ["O", "2a", 0.7466, 0, 0.7897], ["O", "2a", 0.9266, 0, 0.4685], ["O", "4b", 0.1918, 0.2505, 0.5165], ["O", "4b", 0.4746, 0.2593, 0.2262], ["O", "4b", 0.4743, 0.2592, 0.7444]], "relaxed_in": "r²SCAN", "starting_structure": "a calculated one from the Open Quantum Materials Database"}, "ground_state": {"method": "r²SCAN", "program": "dft", "energy_above_hull_meV_per_atom": 0, "magnetic_order": "none"}, "notes_on_the_results": {"notes": ["A strain of about 1% moves atoms by up to 0.24 Å, too far for the stresses to be taken as linear in it, so there are no reliable elastic constants. The crystal is very soft along that motion, or unstable. Atoms of the site O6, counting that element's sites in the structure's order, move furthest, one of them roughly along [02−1], under the strain ε₅ = −1.5%, ε₆ = +1.5% (x along a and y in the plane of a and b).", "A linear fit to the stresses all the same gives, in GPa, C₁₁ = 130, C₁₂ = 61.2, C₁₃ = 43.5, C₂₂ = 144, C₂₃ = 44.6, C₃₃ = 105, C₄₄ = 37.5, C₅₅ = 40.7, C₆₆ = 6.6, C₁₅ = 0.4, C₂₅ = 3.8, C₃₅ = 2.0, C₄₆ = 2.2 (atoms relaxed under strains of about 1%, x along a and y in the plane of a and b). Hill's mean of those gives a bulk modulus of 74.0 GPa and a shear modulus of 25.8 GPa. These numbers may be far off, and don't count as results."]}, "run_times": {"this_property": ["r²SCAN relaxation in a fixed cell for the elastic constants, 8 runs (16 atoms, 81 k-points): from 49 s (13 steps) to 3.5 min (11 steps) on 16 vCPUs (AMD EPYC), summing to 12 min."]}}